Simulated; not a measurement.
{"formula": "Cu2CrSiS4", "space_group": "I-42m", "property": "relaxed structure and formation energy", "method": {"name": "r²SCAN", "program": "dft", "known_error": "On compounds other than oxides and halides in our tests, it missed measured formation enthalpies by 0.06 eV per atom and volumes by 1.6% on average. Its competing phases and elements may have used any of our builds. Put on one zero, their energies agreed within 0.13 meV per atom in nine of ten, but about one magnetic run in fifty ended in another state."}, "notes": ["A learned potential took the relaxation's first steps, and DFT finished it. No distortion of lower symmetry was looked for, except any that an order of spins or orbitals brings, so the crystal may be unstable against one.", "The hull is built from a list of measured and predicted phases of these elements, in the same method. Most of those were relaxed by a learned potential and then loosely by DFT, which in a few left the potential's cell as it was.", "In our tests the cohesive energies of 22 transition metals missed by 0.4 eV per atom on average, and a compound carries its elements' errors in proportion.", "Our list of phases has no other structure of this formula, so none was compared.", "Its gap is called direct or indirect in the zone of the magnetic cell, which is twice as large as the crystal's primitive cell and folds its bands.", "r²SCAN can choose the wrong magnetic order, or give one to a crystal that really has none."], "caution": "Some of these results are doubtful; see the notes after them.", "values": {"formation_energy_eV_per_atom": -0.618, "energy_above_hull_meV_per_atom": 63, "cohesive_energy_eV_per_atom": 4.09, "band_gap_eV": 0.24, "gap_is_direct": false, "least_direct_gap_eV": 0.39, "density_g_per_cm3": 3.82, "volume_Å3_per_atom": 18.21, "magnetic_order": "antiferromagnetic", "kind_of_order_is_decided_in_this_method": true, "net_moment_μB_per_formula_unit": 0.0, "dimensions_of_bonding": 3, "is_polar": false, "nearest_neighbours_Å": {"Si–S": 2.13, "Cu–S": 2.3, "Cr–S": 2.41}, "neighbours": {"Cu": "4 S at 2.30 Å [CuS₄ tetrahedron, angles 107 to 114°]", "Cr": "4 S at 2.41 Å [CrS₄ tetrahedron, angles 105 to 119°]", "Si": "4 S at 2.13 Å [SiS₄ tetrahedron]", "S": "1 Si at 2.13 Å, 2 Cu at 2.30 Å and 1 Cr at 2.41 Å"}, "shortest_distances_of_other_pairs_Å": {"Cu–Cr": 3.67, "Cu–Si": 3.67, "Cu–Cu": 3.84, "Cr–Si": 3.84}, "lowest_mixture_of_other_formulas": [{"formula": "Cu5Si2S7", "space_group": "C2", "share_of_atoms": 0.477, "formation_energy_eV_per_atom": -0.55, "structure_is_by_analogy": true}, {"formula": "Cr2S3", "space_group": "R-3", "share_of_atoms": 0.312, "formation_energy_eV_per_atom": -1.044, "structure_is_from": "the Materials Project"}, {"formula": "SiS2", "space_group": "Ibam", "share_of_atoms": 0.111, "formation_energy_eV_per_atom": -0.759, "structure_is_from": "the Materials Project"}, {"formula": "Cu4Si", "space_group": "P2_13", "share_of_atoms": 0.099, "formation_energy_eV_per_atom": -0.081, "structure_is_from": "our own calculations"}], "energy_above_that_mixture_meV_per_atom": 63}, "structure": {"cell": {"a": 5.429, "c": 9.885}, "sites": [["Cu", "4d", 0, 0.5, 0.25], ["Cr", "2a", 0, 0, 0], ["Si", "2b", 0, 0, 0.5], ["S", "8i", 0.2285, 0.2285, 0.377]], "relaxed_in": "r²SCAN", "before_relaxation": {"source": "a calculated one from the Alexandria database", "space_group": "I-42m", "cell": {"a": 5.429, "c": 10.024}, "sites": [["Cu", "4d", 0, 0.5, 0.25], ["Cr", "2a", 0, 0, 0], ["Si", "2b", 0, 0, 0.5], ["S", "8i", 0.2304, 0.2304, 0.3776]]}}, "notes_on_the_results": {"notes": ["Through its 4 S, Cu shares corners with 4 Cu (Cu–S–Cu 113°), 4 Cr and 4 Si. Through its 4 S, Cr shares corners with 8 Cu and 4 Si. Through its 4 S, Si shares corners with 8 Cu and 4 Cr.", "The formation energy is relative to fcc Cu, antiferromagnetic bcc Cr, diamond Si and orthorhombic S₈.", "The Cu₅Si₂S₇ in the mixture lies 8 meV per atom below a measured form, which is in space group Cc (COD 2107232).", "Calculated moments can open a gap as narrow as this crystal's in one that is really a metal, as r²SCAN's do in TaSe₂, though a real gap may also be wider."]}, "run_times": {"relaxation_and_ground_state": ["The learned potential PET-OMat, first guess at the structure, which DFT may not use (8 atoms): 9 s on 4 vCPUs (AMD EPYC).", "r²SCAN single point, 4 runs (spin-polarised): from 9 s (8 atoms, 75 k-points) to 31 s (16 atoms, 144 k-points, light settings) on 4 vCPUs (AMD EPYC), summing to 80 s.", "r²SCAN single point, 3 runs (16 atoms, spin-polarised): from 9 s (144 k-points, light settings) to 25 s (300 k-points) on 16 vCPUs, summing to 51 s.", "r²SCAN relaxation (8 atoms, 245 k-points, spin-polarised, 5 steps): 13 s on 16 vCPUs (AMD EPYC).", "r²SCAN single point with band energies, 2 runs (16 atoms, 300 k-points, spin-polarised): 33 s (bands at 24 k-points) and 64 s (bands at 103 k-points) on 16 vCPUs (AMD EPYC).", "Together these used 49 vCPU-minutes."]}}